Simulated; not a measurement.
{"formula": "Na2Be4(B2O5)(BO3)2", "space_group": "P1", "property": "relaxed structure and ground state", "method": {"name": "r²SCAN", "program": "dft", "in_general": "The crystal is relaxed with density functional theory in a plane-wave PAW code, using r²SCAN, a meta-GGA functional, with spin. DFT starts from a learned potential's guess (PET-MAD or PET-OMat) where that lies near the starting structure, and from the starting structure too where the guess goes far. A few collinear magnetic orders are tried wherever a moment survives, and the relaxation keeps the starting symmetry unless such an order lowers it. All this is at 0 K, for perfectly ordered crystals, without zero-point energy, spin–orbit coupling, a Hubbard U or long-range dispersion forces."}, "structure": {"cell": {"a": 8.833, "b": 12.73, "c": 15.227, "alpha": 90, "beta": 89.98, "gamma": 69.61}, "sites": [["Na", "1a", 0, 0, 0], ["Na", "1a", 0.0038, 0.5012, 0.6624], ["Na", "1a", 0.0246, 0.4315, 0.2057], ["Na", "1a", 0.0282, 0.9516, 0.5334], ["Na", "1a", 0.1128, 0.5442, 0.9013], ["Na", "1a", 0.1223, 0.9852, 0.7621], ["Na", "1a", 0.1273, 0.4668, 0.4373], ["Na", "1a", 0.1839, 0.9072, 0.2991], ["Na", "1a", 0.475, 0.0304, 0.7975], ["Na", "1a", 0.5234, 0.485, 0.9381], ["Na", "1a", 0.5262, 0.9624, 0.2608], ["Na", "1a", 0.5279, 0.4134, 0.4033], ["Na", "1a", 0.623, 0.0028, 0.0396], ["Na", "1a", 0.6254, 0.513, 0.7014], ["Na", "1a", 0.6471, 0.96, 0.5085], ["Na", "1a", 0.6575, 0.4373, 0.1597], ["Be", "1a", 0.0341, 0.7934, 0.8874], ["Be", "1a", 0.0352, 0.264, 0.0613], ["Be", "1a", 0.0439, 0.2723, 0.5518], ["Be", "1a", 0.0623, 0.7396, 0.3931], ["Be", "1a", 0.0979, 0.1872, 0.8896], ["Be", "1a", 0.1036, 0.6871, 0.0554], ["Be", "1a", 0.1071, 0.1499, 0.3971], ["Be", "1a", 0.1124, 0.6582, 0.5622], ["Be", "1a", 0.2892, 0.2979, 0.8066], ["Be", "1a", 0.3009, 0.7772, 0.6369], ["Be", "1a", 0.3088, 0.2537, 0.3092], ["Be", "1a", 0.3149, 0.7701, 0.1462], ["Be", "1a", 0.3312, 0.1813, 0.6459], ["Be", "1a", 0.3337, 0.7, 0.809], ["Be", "1a", 0.3338, 0.1772, 0.1374], ["Be", "1a", 0.3586, 0.6506, 0.3028], ["Be", "1a", 0.5326, 0.2803, 0.0627], ["Be", "1a", 0.5395, 0.7896, 0.8976], ["Be", "1a", 0.5453, 0.253, 0.5557], ["Be", "1a", 0.5504, 0.7547, 0.39], ["Be", "1a", 0.5905, 0.1911, 0.8955], ["Be", "1a", 0.6067, 0.6686, 0.0521], ["Be", "1a", 0.6109, 0.6771, 0.5612], ["Be", "1a", 0.6182, 0.1462, 0.388], ["Be", "1a", 0.7911, 0.2928, 0.8114], ["Be", "1a", 0.8071, 0.7627, 0.1475], ["Be", "1a", 0.8076, 0.7856, 0.6382], ["Be", "1a", 0.8154, 0.2526, 0.3065], ["Be", "1a", 0.8282, 0.6971, 0.8055], ["Be", "1a", 0.8342, 0.1656, 0.1389], ["Be", "1a", 0.8356, 0.189, 0.6475], ["Be", "1a", 0.8544, 0.6542, 0.3127], ["B", "1a", 0.0611, 0.2392, 0.7244], ["B", "1a", 0.072, 0.725, 0.7249], ["B", "1a", 0.0782, 0.1944, 0.2259], ["B", "1a", 0.0829, 0.708, 0.2247], ["B", "1a", 0.3025, 0.2464, 0.9748], ["B", "1a", 0.3053, 0.4828, 0.0923], ["B", "1a", 0.3118, 0.7465, 0.9765], ["B", "1a", 0.3158, 0.9854, 0.9392], ["B", "1a", 0.3174, 0.4588, 0.2605], ["B", "1a", 0.3219, 0.9711, 0.1088], ["B", "1a", 0.3299, 0.9783, 0.6079], ["B", "1a", 0.3308, 0.2029, 0.4747], ["B", "1a", 0.3339, 0.7057, 0.4753], ["B", "1a", 0.3405, 0.9572, 0.4389], ["B", "1a", 0.3455, 0.4883, 0.7642], ["B", "1a", 0.3493, 0.4576, 0.5933], ["B", "1a", 0.5644, 0.7467, 0.7248], ["B", "1a", 0.5659, 0.2298, 0.7267], ["B", "1a", 0.5738, 0.2062, 0.2244], ["B", "1a", 0.5897, 0.6927, 0.2235], ["B", "1a", 0.8002, -0.0072, 0.8502], ["B", "1a", 0.8081, 0.2376, 0.9759], ["B", "1a", 0.8166, 0.7393, 0.9756], ["B", "1a", 0.8166, 0.4719, 0.5176], ["B", "1a", 0.8185, 0.2191, 0.4749], ["B", "1a", 0.8197, 0.9869, 0.682], ["B", "1a", 0.8203, 0.4553, 0.3519], ["B", "1a", 0.8259, 0.7197, 0.4742], ["B", "1a", 0.8353, 0.9627, 0.1821], ["B", "1a", 0.8403, 0.4889, 0.8478], ["B", "1a", 0.8436, 0.4695, 0.0161], ["B", "1a", 0.8674, 0.9475, 0.3512], ["O", "1a", 0.0045, 0.7116, 0.1469], ["O", "1a", 0.011, 0.177, 0.303], ["O", "1a", 0.0153, 0.6901, 0.302], ["O", "1a", 0.1875, 0.0192, 0.4155], ["O", "1a", 0.2017, 0.5281, 0.5681], ["O", "1a", 0.207, 0.255, 0.7239], ["O", "1a", 0.2096, 0.5592, 0.0358], ["O", "1a", 0.213, 0.7469, 0.7237], ["O", "1a", 0.2126, 0.0584, 0.8824], ["O", "1a", 0.2166, 0.2213, 0.225], ["O", "1a", 0.2191, 0.2618, 0.8975], ["O", "1a", 0.228, 0.2389, 0.0522], ["O", "1a", 0.2293, 0.7243, 0.2273], ["O", "1a", 0.23, 0.7574, 0.898], ["O", "1a", 0.2309, 0.7557, 0.0544], ["O", "1a", 0.2435, 0.7237, 0.5511], ["O", "1a", 0.244, 0.2238, 0.5513], ["O", "1a", 0.2465, 0.4749, 0.1771], ["O", "1a", 0.248, 0.2093, 0.3972], ["O", "1a", 0.2501, 0.9089, 0.6314], ["O", "1a", 0.2616, 0.4275, 0.7994], ["O", "1a", 0.2597, 0.9751, 0.0235], ["O", "1a", 0.2617, 0.6945, 0.3977], ["O", "1a", 0.2875, 0.3836, 0.3155], ["O", "1a", 0.307, 0.8949, 0.1667], ["O", "1a", 0.3531, 0.0534, 0.6643], ["O", "1a", 0.3835, 0.5667, 0.8118], ["O", "1a", 0.3952, 0.0453, 0.1312], ["O", "1a", 0.3954, 0.9694, 0.5231], ["O", "1a", 0.405, 0.4671, 0.6783], ["O", "1a", 0.408, 0.5202, 0.2862], ["O", "1a", 0.4456, 0.8858, 0.3818], ["O", "1a", 0.446, 0.3808, 0.5376], ["O", "1a", 0.4556, 0.412, 0.0695], ["O", "1a", 0.4638, 0.2333, 0.9766], ["O", "1a", 0.4673, 0.9207, 0.9149], ["O", "1a", 0.4752, 0.7231, 0.9738], ["O", "1a", 0.4836, 0.7498, 0.8022], ["O", "1a", 0.4881, 0.2237, 0.8043], ["O", "1a", 0.4902, 0.7023, 0.4764], ["O", "1a", 0.4906, 0.2167, 0.1474], ["O", "1a", 0.4958, 0.1791, 0.4753], ["O", "1a", 0.4993, 0.21, 0.6498], ["O", "1a", 0.5, 0.7202, 0.6492], ["O", "1a", 0.5066, 0.1834, 0.2998], ["O", "1a", 0.511, 0.6908, 0.1463], ["O", "1a", 0.5145, 0.6911, 0.302], ["O", "1a", 0.6921, 0.5385, 0.0362], ["O", "1a", 0.6962, 0.0611, 0.9089], ["O", "1a", 0.7063, 0.2532, 0.7264], ["O", "1a", 0.7098, 0.763, 0.7237], ["O", "1a", 0.7215, 0.2191, 0.2247], ["O", "1a", 0.719, 0.2582, 0.9005], ["O", "1a", 0.7242, 0.0171, 0.3835], ["O", "1a", 0.7269, 0.5504, 0.5747], ["O", "1a", 0.7318, 0.2397, 0.0546], ["O", "1a", 0.7349, 0.7502, 0.5494], ["O", "1a", 0.7359, 0.2242, 0.3968], ["O", "1a", 0.7365, 0.7452, 0.8977], ["O", "1a", 0.74, 0.222, 0.5525], ["O", "1a", 0.7407, 0.734, 0.0529], ["O", "1a", 0.743, 0.6965, 0.2239], ["O", "1a", 0.7449, -0.005, 0.7641], ["O", "1a", 0.7471, 0.7245, 0.3962], ["O", "1a", 0.7488, 0.8952, 0.164], ["O", "1a", 0.7517, 0.4604, 0.4355], ["O", "1a", 0.7586, 0.423, 0.8192], ["O", "1a", 0.7984, 0.3814, 0.2931], ["O", "1a", 0.8108, 0.9083, 0.6243], ["O", "1a", 0.8478, 0.039, 0.1225], ["O", "1a", 0.8659, 0.5661, 0.7936], ["O", "1a", 0.8998, 0.0571, 0.6614], ["O", "1a", 0.9064, 0.4774, 0.9326], ["O", "1a", 0.9051, 0.523, 0.3309], ["O", "1a", 0.9106, 0.9553, 0.2635], ["O", "1a", 0.9318, 0.3926, 0.075], ["O", "1a", 0.9519, 0.9243, 0.8726], ["O", "1a", 0.9696, 0.404, 0.5377], ["O", "1a", 0.9725, 0.7395, 0.9744], ["O", "1a", 0.9726, 0.2123, 0.9746], ["O", "1a", 0.9776, 0.2083, 0.4747], ["O", "1a", 0.9795, 0.8718, 0.4022], ["O", "1a", 0.9842, 0.2376, 0.6468], ["O", "1a", 0.9893, 0.2248, 0.8015], ["O", "1a", 0.9919, 0.685, 0.4757], ["O", "1a", 0.9972, 0.724, 0.8036], ["O", "1a", 1.0019, 0.7033, 0.6499], ["O", "1a", 1.003, 0.1926, 0.1473]], "relaxed_in": "r²SCAN", "starting_structure": "a measured one from the Crystallography Open Database", "before_relaxation": {"space_group": "P1", "cell": {"a": 8.844, "b": 12.735, "c": 15.25, "alpha": 89.93, "beta": 89.99, "gamma": 69.72}, "sites": [["Na", "1a", 0, 0, 0], ["Na", "1a", 0.0025, 0.5098, 0.6592], ["Na", "1a", 0.0174, 0.4469, 0.1992], ["Na", "1a", 0.0224, 0.9625, 0.5289], ["Na", "1a", 0.1113, 0.5504, 0.8976], ["Na", "1a", 0.1203, 0.9934, 0.7582], ["Na", "1a", 0.124, 0.4772, 0.4324], ["Na", "1a", 0.1764, 0.9208, 0.2933], ["Na", "1a", 0.472, 0.0388, 0.7917], ["Na", "1a", 0.5167, 0.4963, 0.934], ["Na", "1a", 0.5195, 0.9737, 0.256], ["Na", "1a", 0.5231, 0.4264, 0.3996], ["Na", "1a", 0.6191, 0.0129, 0.0351], ["Na", "1a", 0.6266, 0.5157, 0.694], ["Na", "1a", 0.6404, 0.9753, 0.5073], ["Na", "1a", 0.6527, 0.4481, 0.1559], ["Be", "1a", 0.0294, 0.8028, 0.8827], ["Be", "1a", 0.0321, 0.2748, 0.0568], ["Be", "1a", 0.0405, 0.2827, 0.5473], ["Be", "1a", 0.0571, 0.751, 0.3886], ["Be", "1a", 0.0942, 0.1981, 0.8851], ["Be", "1a", 0.1, 0.6957, 0.051], ["Be", "1a", 0.1042, 0.1602, 0.3929], ["Be", "1a", 0.1083, 0.6684, 0.5578], ["Be", "1a", 0.2859, 0.3081, 0.802], ["Be", "1a", 0.2971, 0.7875, 0.6321], ["Be", "1a", 0.3056, 0.2641, 0.3047], ["Be", "1a", 0.3092, 0.7814, 0.1414], ["Be", "1a", 0.3294, 0.1906, 0.6412], ["Be", "1a", 0.3289, 0.7095, 0.8042], ["Be", "1a", 0.3299, 0.1873, 0.1324], ["Be", "1a", 0.3536, 0.662, 0.2982], ["Be", "1a", 0.5298, 0.2902, 0.0581], ["Be", "1a", 0.5354, 0.7984, 0.8928], ["Be", "1a", 0.5425, 0.2648, 0.5514], ["Be", "1a", 0.5459, 0.7662, 0.3854], ["Be", "1a", 0.5873, 0.201, 0.8906], ["Be", "1a", 0.6022, 0.6788, 0.0479], ["Be", "1a", 0.6065, 0.6871, 0.557], ["Be", "1a", 0.6148, 0.1574, 0.3841], ["Be", "1a", 0.7879, 0.3041, 0.8077], ["Be", "1a", 0.8017, 0.7743, 0.1429], ["Be", "1a", 0.8032, 0.7953, 0.6339], ["Be", "1a", 0.8116, 0.2641, 0.302], ["Be", "1a", 0.8241, 0.706, 0.8007], ["Be", "1a", 0.8313, 0.1758, 0.1346], ["Be", "1a", 0.8325, 0.1986, 0.643], ["Be", "1a", 0.8495, 0.6652, 0.3087], ["B", "1a", 0.0581, 0.2491, 0.7201], ["B", "1a", 0.0668, 0.736, 0.7201], ["B", "1a", 0.0751, 0.2052, 0.2217], ["B", "1a", 0.0776, 0.719, 0.2201], ["B", "1a", 0.2983, 0.2576, 0.9704], ["B", "1a", 0.3018, 0.4925, 0.0885], ["B", "1a", 0.3069, 0.7564, 0.9718], ["B", "1a", 0.3118, 0.9954, 0.9335], ["B", "1a", 0.3141, 0.4692, 0.2566], ["B", "1a", 0.3169, 0.982, 0.1032], ["B", "1a", 0.3259, 0.9886, 0.6025], ["B", "1a", 0.3265, 0.2142, 0.4708], ["B", "1a", 0.3291, 0.7163, 0.4704], ["B", "1a", 0.3363, 0.9676, 0.4331], ["B", "1a", 0.3386, 0.4991, 0.7599], ["B", "1a", 0.3451, 0.4696, 0.5889], ["B", "1a", 0.56, 0.7553, 0.7199], ["B", "1a", 0.5625, 0.241, 0.722], ["B", "1a", 0.5708, 0.2164, 0.22], ["B", "1a", 0.585, 0.7037, 0.2192], ["B", "1a", 0.7959, 0.003, 0.8471], ["B", "1a", 0.8056, 0.2468, 0.9714], ["B", "1a", 0.8122, 0.749, 0.9709], ["B", "1a", 0.8126, 0.482, 0.5125], ["B", "1a", 0.8151, 0.2298, 0.4704], ["B", "1a", 0.8161, 0.9964, 0.678], ["B", "1a", 0.8167, 0.4661, 0.3471], ["B", "1a", 0.8209, 0.7303, 0.4698], ["B", "1a", 0.83, 0.973, 0.179], ["B", "1a", 0.8353, 0.499, 0.8435], ["B", "1a", 0.8389, 0.4804, 0.0116], ["B", "1a", 0.8614, 0.9582, 0.3486], ["O", "1a", 0, 0.7215, 0.1423], ["O", "1a", 0.0072, 0.1879, 0.2985], ["O", "1a", 0.0105, 0.701, 0.2976], ["O", "1a", 0.1843, 0.0297, 0.4107], ["O", "1a", 0.1979, 0.5389, 0.5634], ["O", "1a", 0.2043, 0.2634, 0.7195], ["O", "1a", 0.2068, 0.5687, 0.0318], ["O", "1a", 0.2081, 0.7584, 0.719], ["O", "1a", 0.2094, 0.0693, 0.8768], ["O", "1a", 0.2144, 0.2308, 0.2205], ["O", "1a", 0.2153, 0.273, 0.893], ["O", "1a", 0.2244, 0.2505, 0.0481], ["O", "1a", 0.2242, 0.735, 0.2226], ["O", "1a", 0.2254, 0.768, 0.8933], ["O", "1a", 0.2256, 0.7662, 0.0497], ["O", "1a", 0.2391, 0.735, 0.5465], ["O", "1a", 0.2398, 0.2351, 0.5467], ["O", "1a", 0.2416, 0.4859, 0.1728], ["O", "1a", 0.2447, 0.2201, 0.3927], ["O", "1a", 0.2468, 0.9201, 0.6258], ["O", "1a", 0.2545, 0.4376, 0.7924], ["O", "1a", 0.2555, 0.9848, 0.0178], ["O", "1a", 0.2571, 0.7049, 0.3931], ["O", "1a", 0.285, 0.3937, 0.311], ["O", "1a", 0.2996, 0.9064, 0.1613], ["O", "1a", 0.3532, 0.0625, 0.658], ["O", "1a", 0.3751, 0.5769, 0.8082], ["O", "1a", 0.3909, 0.0552, 0.1254], ["O", "1a", 0.3922, 0.9803, 0.5174], ["O", "1a", 0.4007, 0.4792, 0.6742], ["O", "1a", 0.4037, 0.5311, 0.2819], ["O", "1a", 0.4402, 0.8964, 0.3763], ["O", "1a", 0.4438, 0.3934, 0.5339], ["O", "1a", 0.452, 0.4222, 0.0659], ["O", "1a", 0.46, 0.2443, 0.972], ["O", "1a", 0.4625, 0.9301, 0.9092], ["O", "1a", 0.4704, 0.7326, 0.9692], ["O", "1a", 0.4804, 0.7574, 0.7976], ["O", "1a", 0.4844, 0.235, 0.7996], ["O", "1a", 0.4855, 0.713, 0.4713], ["O", "1a", 0.4882, 0.2256, 0.1429], ["O", "1a", 0.4914, 0.1917, 0.4707], ["O", "1a", 0.4961, 0.2211, 0.645], ["O", "1a", 0.4957, 0.7302, 0.6441], ["O", "1a", 0.5042, 0.1928, 0.2956], ["O", "1a", 0.5056, 0.7025, 0.1416], ["O", "1a", 0.51, 0.7018, 0.2974], ["O", "1a", 0.6881, 0.5491, 0.0326], ["O", "1a", 0.69, 0.071, 0.9044], ["O", "1a", 0.7025, 0.2645, 0.7218], ["O", "1a", 0.7059, 0.7716, 0.7191], ["O", "1a", 0.7174, 0.2304, 0.22], ["O", "1a", 0.7169, 0.267, 0.8955], ["O", "1a", 0.72, 0.0286, 0.382], ["O", "1a", 0.722, 0.5607, 0.5693], ["O", "1a", 0.7288, 0.2491, 0.05], ["O", "1a", 0.7309, 0.7604, 0.5451], ["O", "1a", 0.7321, 0.2351, 0.3921], ["O", "1a", 0.7324, 0.755, 0.8931], ["O", "1a", 0.7364, 0.2334, 0.5482], ["O", "1a", 0.7355, 0.7455, 0.0484], ["O", "1a", 0.7384, 0.7074, 0.2192], ["O", "1a", 0.7413, 0.0055, 0.7604], ["O", "1a", 0.7425, 0.7351, 0.3914], ["O", "1a", 0.745, 0.9058, 0.1601], ["O", "1a", 0.7489, 0.4701, 0.4306], ["O", "1a", 0.753, 0.4337, 0.8154], ["O", "1a", 0.7941, 0.3926, 0.2882], ["O", "1a", 0.806, 0.9188, 0.6212], ["O", "1a", 0.8453, 0.0487, 0.1197], ["O", "1a", 0.8631, 0.5754, 0.7892], ["O", "1a", 0.8957, 0.0671, 0.6572], ["O", "1a", 0.9011, 0.4884, 0.9285], ["O", "1a", 0.9014, 0.5335, 0.3259], ["O", "1a", 0.903, 0.9671, 0.2608], ["O", "1a", 0.9279, 0.4038, 0.0701], ["O", "1a", 0.9465, 0.9344, 0.8699], ["O", "1a", 0.9655, 0.4145, 0.534], ["O", "1a", 0.9684, 0.7486, 0.9699], ["O", "1a", 0.9691, 0.2234, 0.9701], ["O", "1a", 0.9747, 0.2181, 0.4702], ["O", "1a", 0.9746, 0.883, 0.3982], ["O", "1a", 0.9812, 0.247, 0.6426], ["O", "1a", 0.9853, 0.236, 0.7972], ["O", "1a", 0.9874, 0.6957, 0.471], ["O", "1a", 0.9923, 0.7348, 0.799], ["O", "1a", 0.9978, 0.714, 0.645], ["O", "1a", 0.9995, 0.2037, 0.1427]]}}, "values": {"volume_Å3_per_atom": 9.55, "density_g_per_cm3": 2.49, "formation_energy_eV_per_atom": -2.697, "cohesive_energy_eV_per_atom": 6.19, "band_gap_eV": 5.65, "least_direct_gap_eV": 5.65, "magnetic_order": "none"}, "measured": ["The calculation began from the structure of COD 4121298 (Journal of the American Chemical Society, 2013, doi:10.1021/ja410543w)."], "notes_on_the_results": {"notes": ["Relaxed Na₂Be₄(B₂O₅)(BO₃)₂: space group P1, 168 atoms in the primitive cell, 9.55 Å³ per atom, 2.49 g/cm³", "Neighbours: Na1 has 9 O (3 at 2.23 to 2.27 and 6 at 2.66 to 3.33 Å) and 2 Be at 2.98 and 3.07 Å [2 more O at 3.42 to 3.43 Å]. Na2 and Na7 have 7 O (5 at 2.32 to 2.68 and 2 at 2.99 to 3.16 Å) and 1 Be at 2.93 to 3.06 Å [more O from 3.35 Å]. Na3 has 6 O (3 at 2.26 to 2.29 and 3 at 2.64 to 2.75 Å) [1 more O at 3.24 Å]. Na4 and Na13 have 6 O at 2.29 to 2.94 Å [more O from 3.04 Å]. Na5 has 7 O (3 at 2.23 to 2.31 and 4 at 2.61 to 2.85 Å) [1 more O at 3.22 Å]. Na6 has 7 O (4 at 2.32 to 2.55 and 3 at 2.89 to 2.92 Å) [1 more O at 3.29 Å]. Na8 has 7 O (6 at 2.27 to 2.56 and 1 at 2.96 Å) and 1 Be at 2.90 Å [2 more O at 3.24 Å]. Na9 and Na12 have 6 O at 2.26 to 2.83 Å [more O from 3.21 Å]. Na10 has 7 O (3 at 2.33 to 2.37 and 4 at 2.66 to 2.99 Å) [2 more O at 3.35 to 3.39 Å]. Na11 has 6 O (3 at 2.31 to 2.37 and 3 at 2.78 to 2.82 Å) [2 more O at 3.30 to 3.37 Å]. Na14 has 8 O (3 at 2.23 to 2.25 and 5 at 2.60 to 3.22 Å) and 2 Be at 2.96 and 3.15 Å [1 more O at 3.53 Å]. Na15 has 5 O (3 at 2.20 to 2.23 and 2 at 2.58 to 2.69 Å) [1 more O at 2.99 Å]. Na16 has 8 O at 2.36 to 3.04 Å and 1 Be at 2.99 Å [3 more O at 3.50 to 3.60 Å]. Be1 to Be32 have 4 O at 1.57 to 1.69 Å [BeO₄ tetrahedron, angles 104 to 118°]. B1 to B32 have 3 O at 1.35 to 1.41 Å. O1 to O3, O11, O12, O14, O17, O38, O40, O41, O43, O47, O51, O59 to O62, O64, O81, O83 and O88 have 1 B at 1.36 to 1.38 Å and 2 Be at 1.62 to 1.67 Å. O4, O25, O26, O31, O36, O54, O55, O67 and O76 have 1 B at 1.35 to 1.36 Å, 1 Be at 1.58 to 1.60 Å and 2 Na (1 at 2.23 to 2.28 and 1 at 2.60 to 2.89 Å). O5, O9, O20, O28, O32, O34, O48, O65, O72, O74, O78 and O82 have 1 B at 1.36 Å, 1 Be at 1.57 to 1.61 Å and 2 Na at 2.29 to 2.57 Å. O6 has 1 B at 1.37 Å, 2 Be at 1.64 and 1.67 Å and 2 Na at 3.16 and 3.21 Å. O7, O21 and O33 have 1 B at 1.35 Å, 1 Be at 1.58 to 1.60 Å and 2 Na (1 at 2.23 to 2.26 and 1 at 2.99 to 3.05 Å). O8, O10, O16, O35, O42, O45, O52, O53, O56, O80, O84 and O85 have 1 B at 1.36 to 1.38 Å, 2 Be at 1.62 to 1.69 Å and 1 Na at 2.64 to 2.94 Å. O13, O39, O44, O57, O58, O79, O86 and O87 have 1 B at 1.37 to 1.39 Å, 2 Be at 1.63 to 1.68 Å and 1 Na at 2.47 to 2.62 Å. O15, O19, O23, O37, O46 and O50 have 1 B at 1.37 to 1.38 Å, 2 Be at 1.62 to 1.67 Å and 1 Na at 2.96 to 3.18 Å. O18, O22, O29, O30, O63, O66, O73 and O75 have 2 B at 1.39 to 1.41 Å (129 to 139° apart) and 1 Na at 2.20 to 2.34 Å. O24, O27, O49, O68 and O71 have 1 B at 1.36 to 1.37 Å, 1 Be at 1.59 to 1.61 Å and 3 Na (1 at 2.29 to 2.36 and 2 at 2.62 to 2.88 Å). O69, O70 and O77 have 1 B at 1.35 to 1.36 Å, 1 Be at 1.58 to 1.59 Å and 2 Na (1 at 2.23 to 2.27 and 1 at 2.53 to 2.58 Å). The shortest Be–Be distance is 2.73 Å, Na–B 2.73 Å and Na–Na 3.29 Å.", "DFT ends in this structure both from the starting structure and from a learned potential's guess.", "Formation energy: −2.697 eV per atom, from bcc Na (space group Im-3m), hcp Be (space group P6_3/mmc), α-rhombohedral B (space group R-3m) and O₂ molecules.", "Magnetism: no moments survive from a start with parallel spins.", "Band gap (r²SCAN): 5.65 eV, direct, at Γ."]}, "run_times": {"this_calculation": ["The learned potential PET-MAD, first guess at the structure, which DFT may not use (168 atoms): 5.6 min on 4 vCPUs (AMD EPYC).", "r²SCAN single point, 3 runs (168 atoms): from 77 s (8 k-points, spin-polarised) to 3.7 min (32 k-points) on 16 vCPUs, summing to 7.4 min.", "r²SCAN relaxation, 2 runs (168 atoms, 5 steps): 93 s (8 k-points) and 1.8 min (6 k-points) on 16 vCPUs (AMD EPYC).", "r²SCAN single point with band energies, 2 runs (168 atoms, 8 k-points): 80 s (bands at 15 k-points) and 3.1 min (bands at 44 k-points) on 16 vCPUs.", "Together these used 4.4 vCPU-hours."]}}